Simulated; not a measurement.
{"formula": "NaTlCrO4", "space_group": "P2_1/m", "property": "band gap", "method": {"name": "HSE06, without phonons or spin–orbit coupling, but for the values that name the coupling", "program": "dft", "known_error": "We have no test on chromates, and in our tests on 35 oxides of other early transition metals with wide gaps, HSE06 lay 1.0 eV above the measured edge of absorption on average."}, "notes": ["The chromate ion also absorbs light below this gap, by an excitation within the ion, so the gap is no edge of absorption.", "The change that spin–orbit coupling makes to the gap is from HSE06 made self-consistent with it.", "Coordinates of k are in the reciprocal axes of the conventional cell."], "structure": {"cell": {"a": 5.9, "b": 5.778, "c": 7.219, "beta": 106.18}, "sites": [["Na", "2e", 0.2104, 0.25, 0.0603], ["Tl", "2e", 0.2829, 0.25, 0.5822], ["Cr", "2e", 0.7445, 0.25, 0.1557], ["O", "2e", 0.5802, 0.25, 0.3063], ["O", "2e", 0.5739, 0.25, 0.9345], ["O", "4f", 0.0829, 0.5204, 0.8066]], "relaxed_in": "r²SCAN", "starting_structure": "a calculated one from the Alexandria database"}, "values": {"band_gap_eV": 3.8, "gap_type": "indirect", "valence_top_at": "zone-boundary point k = (0.5, 0, −0.5)", "conduction_bottom_at": "zone-boundary point k = (0, 0, 0.5)", "least_direct_gap_eV": 3.98, "least_direct_gap_at": "zone-boundary point k = (0.5, 0, −0.5)", "band_gap_with_spin_orbit_eV": 3.75, "least_direct_gap_with_spin_orbit_eV": 3.95}, "ground_state": {"method": "r²SCAN", "program": "dft", "energy_above_hull_meV_per_atom": 28, "band_gap_eV": 2.91, "band_gap_with_spin_orbit_eV": 2.88, "magnetic_order": "none"}, "run_times": {"this_property": ["HSE06 single point with band energies, 2 runs (14 atoms): 8 s (3×3×3 k-mesh, bands at 3 k-points) and 24 s (40 k-points, bands at 5 k-points) on 16 vCPUs.", "HSE06+SOC single point with band energies (14 atoms, 3×3×3 k-mesh, bands at 3 k-points): 2.1 min on 16 vCPUs (Intel Xeon).", "Together these used 42 vCPU-minutes."]}}